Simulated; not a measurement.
{"formula": "SrSmCuS3", "space_group": "Pnma", "property": "orbital make-up of the electronic states", "method": {"name": "r²SCAN, with Löwdin's projections of the states", "program": "our DFT code", "known_error": "In our tests on 61 crystals, our DFT code and VASP agreed within 0.05 eV on a centre and 1 point on a share nine times in ten, but another choice of orbitals often changes a share by 10 to 60% of itself, and typically moves a centre by 0.1 eV, or by 0.3 for an early metal's d and 0.7 for a metal's p."}, "notes": ["Our DFT code projects the states on free atoms' orbitals, made orthogonal by Löwdin's method, and our own script averages over energy, so counts and shares are approximate.", "A shell's centre is the mean energy of the middle 80% of its filled states, over all its element's atoms, and its marks are the means around their 10% and 90% points. Its count includes its share of the bonds, so a formally empty shell has one too.", "Energies are from the valence-band top, and states are counted down to −12 eV, or −17 for Sm 5d and S 3p. A shell may have gaps between its marks, so its centre is a mean and needn't be a level. Weight in a distant band can pull a mark far out, and the centre too.", "The shares of the highest filled and the lowest empty state are means over any states that are degenerate with them. Those within 0.3 eV can differ, since a flatter band nearby can outweigh that state.", "The rest of the states lies in shells that aren't named, such as most elements' outer s, or in no orbital, as between the atoms. Most metals' empty p shells aren't projected on, so their neighbours' counts and shares take in part of that weight.", "The empty d shell of Sr is projected on for the shares, and not for the counts.", "The d shells of Sr and Sm are wide enough to take in part of the neighbours' states, so their weight in the filled states can be too high.", "The remaining notes are on the crystal's structure and ground state.", "Sm is calculated as trivalent, with its 4f electrons held in the core, so their moment and levels are left out. Its PAW file is pslibrary's, regenerated with an added f projector that was set by agreement with VASP.", "Sm's empty 4f level may really lie below the conduction band, and narrow the gap.", "r²SCAN puts Cu's and Ag's filled d levels too high, so such a compound's gap is typically 0.6 to 1.1 eV too narrow, and can close."], "caution": "The crystal's structure or ground state is in some doubt; see the notes after the results.", "structure": {"cell": {"a": 10.491, "b": 3.974, "c": 12.983}, "sites": [["Sr", "4c", 0.2154, 0.25, 0.0027], ["Sm", "4c", 0.4813, 0.25, 0.7638], ["Cu", "4c", 0.2688, 0.25, 0.2766], ["S", "4c", 0.1031, 0.25, 0.3952], ["S", "4c", 0.2374, 0.25, 0.6738], ["S", "4c", 0.4501, 0.25, 0.3802]], "relaxed_in": "r²SCAN", "starting_structure": "a measured one from the Crystallography Open Database"}, "values": {"filled_shells": {"Sm 5d": {"electrons_per_atom": 1.9, "centre_eV": null, "lower_mark_eV": null, "upper_mark_eV": -1.0}, "Cu 3d": {"electrons_per_atom": 9.7, "centre_eV": -1.78, "lower_mark_eV": -3.4, "upper_mark_eV": -0.5}, "S 3p": {"electrons_per_atom": 5.0, "centre_eV": -2.8, "lower_mark_eV": -4.3, "upper_mark_eV": -0.8}}, "shares_within_0.3_eV_of_the_valence_band_top_percent": {"S 3p": 50, "Cu 3d": 44, "Sm 5d": 2, "Sr 4d": 2, "the rest": 2}, "shares_within_0.3_eV_of_the_conduction_band_bottom_percent": {"Sm 5d": 57, "Sr 4d": 25, "S 3p": 8, "Cu 3d": 5, "the rest": 6}, "shares_of_the_highest_filled_state_percent": {"S 3p": 56, "Cu 3d": 42, "Sr 4d": 1, "the rest": 1}, "shares_of_the_lowest_empty_state_percent": {"Sm 5d": 54, "Sr 4d": 27, "Cu 3d": 7, "S 3p": 6, "the rest": 5}}, "ground_state": {"method": "r²SCAN", "program": "our DFT code", "energy_above_hull_meV_per_atom": 0, "magnetic_order_without_4f_moments": "none"}, "notes_on_the_results": {"notes": ["Part of Sm 5d lies far down, among the s bands, which pull its lower mark down to −11.6 eV, and can pull its centre too, which comes out at −3.77 eV, so neither is given as a value.", "The remaining notes are on the crystal's structure and ground state.", "Learned potentials relaxed some other structures of this formula and put them higher, and DFT didn't calculate them, so one may still be lower."]}, "run_times": {"this_property": ["Our DFT code, r²SCAN single point with density of states, 2 runs (24 atoms, 63 k-points, 420-point k-mesh for the density of states): 63 to 66 s each on 16 vCPUs (AMD EPYC).", "Of these, the runs added for the analysis of the shells (methods run: r²SCAN) used 17 vCPU-minutes.", "Of these, the runs added for the analysis of the band edges (methods run: r²SCAN) used 18 vCPU-minutes.", "A calculation may also rest on runs that weren't added for it."]}}